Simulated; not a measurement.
{"formula": "Ba5Ta4O15", "space_group": "P-3m1", "property": "each d shell's own U and V, and the gap and moments with them", "method": {"name": "linear response for U and V in r²SCAN, starting from the crystal as relaxed in r²SCAN", "program": "dft", "settings": {"element": "Ta"}, "run_in": "r²SCAN+U+V", "as_run": ["The DFT code calculated U and V by linear response in r²SCAN, without spin and with no atom moved, and repeated that until they were self-consistent."], "by_quantity": ["band gap: r²SCAN with its own U and V"], "in_general": "U, the repulsion within a d shell, and V, that with the ligands' p shells, come from their occupations' response to shifted levels, self-consistently in r²SCAN, on the ground state's structure and magnetic order. A U belongs to its functional and orbitals, here the 2+ ions'. Gaps missed measured ones by 0.4 eV on average in chlorides, bromides and chalcogenides, and 1 in oxides. MnF₂'s is over 3 eV too narrow. The DFT code calculates the states, their responses and each U and V. Our own scripts take means, gaps and orbitals' shares from its outputs, and the middle of any V that it gives only as a range.", "caveats": ["U and V are calculated, but the orbitals on which they act were chosen here partly for giving gaps nearer to some measured ones, perhaps including this crystal's."]}, "notes": ["The DFT code calculated U and V by linear response in r²SCAN, without spin and with no atom moved, and repeated that until they were self-consistent."], "structure": {"cell": {"a": 5.8, "c": 11.85}, "sites": [["Ba", "1a", 0, 0, 0], ["Ba", "2d", "1/3", "2/3", 0.2114], ["Ba", "2d", "1/3", "2/3", 0.5681], ["Ta", "2c", 0, 0, 0.3137], ["Ta", "2d", "1/3", "2/3", 0.8962], ["O", "3e", 0.5, 0, 0], ["O", "6i", 0.1633, 0.8367, 0.3859], ["O", "6i", 0.1689, 0.8311, 0.8093]], "relaxed_in": "r²SCAN", "starting_structure": "a measured one from the Crystallography Open Database"}, "values": {"mean_U_by_linear_response_in_r²SCAN_in_eV": 3.5, "mean_V_to_the_ligands_by_linear_response_in_r²SCAN_in_eV": 1.18, "band_gap_by_r²SCAN+U+V_in_eV": 4.57, "band_gap_by_r²SCAN+U_with_its_own_U_and_no_V_in_eV": 3.97, "largest_moment_of_an_atom_by_r²SCAN+U+V_in_μB": 0}, "notes_on_the_results": {"notes": ["U: Ta1 3.30 and Ta2 3.71 eV. V: Ta–O 1.38 eV at 1.85 Å and 0.85 eV at 2.24 Å, with 1.17 to 1.32 eV at lengths between.", "Raising the d levels of one Ta atom drives electrons out of its shell at 0.327 per eV with the potential held, and at 0.162 once the other electrons have responded. U is roughly the difference of those two rates' reciprocals.", "Occupations of the natural d orbitals, out of 1: Ta1, 2.79 electrons, 0.33 × 2, 0.25 × 2, 0.23 of each spin; Ta2, 2.66 electrons, 0.32 × 2, 0.23 × 3 of each spin.", "Band gap: U and V give 4.57 eV, the same U alone gives 3.97 eV, and plain r²SCAN gives 3.62 eV.", "Within 0.3 eV of the k-mesh's band edges, the valence band is 98% O p, and the conduction band 75% Ta d and 14% O p. Here d is counted on the 2+ ions' orbitals."]}, "run_times": {"this_calculation": ["r²SCAN+U+V self-consistent Hubbard parameters by DFPT with ground states and bands (24 atoms, 2×2×2 k-mesh, 9-point q-mesh): 6.0 min on 16 vCPUs (AMD EPYC)."]}}